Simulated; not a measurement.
{"film": "amorphous In–Ga–Zn oxide (In:Ga:Zn = 3:1:1)", "defect": "one H in an oxygen vacancy", "method": "Plane-wave PAW DFT in VASP 6.6.1, with the potentials In_d, Ga_d_GW, Zn, O and H, at 450 eV, in a periodic amorphous cell of about 72 metal atoms, made self-consistent at the one k-point (¼, ¼, ¼). Each run begins with a rough one in PBEsol, which in a charged cell gives a BRMIX warning, as it starts from neutral atoms. Every run is a single point at a structure that r²SCAN relaxed in our DFT code, in a cell that a learned potential had quenched. A defect's structure is a minimum from a search about one site. It needn't be the lowest there, nor its charge the stable one. The cell has one defect for about 100 O, and a uniform background cancels any charge. Its O are matched to the perfect film's by the least movement, which also names any vacant site, and a distance from the defect is from the nearest of that site and its H. r²SCAN and LAK are meta-GGAs, and HSE06 is a screened hybrid. A shift is a core electron's binding energy, as XPS sees it, less its element's mean in the perfect cell. An initial-state shift has no hole, and is that of the depth of r²SCAN's 1s level, for the metals too. A shift with the hole comes from the cost in total energy of taking an electron from one atom's O 1s, In 3d, Ga 2p or Zn 2p shell and out of the cell, while the valence electrons relax, without spin, and the atoms and the other core electrons are held. That cost less the 1s level's depth is set against its mean over eight O, or two atoms of that metal, drawn at random from the perfect cell, and the difference is added to the initial-state shift. A defect's cell is aligned with the perfect one on the levels of the half of the atoms that lie furthest from the defect. The atoms described are any hydroxyl's O, the nearest metal to any H on metal and, where electrons are trapped, the nearby metal or pair of metals whose spheres gain most s electrons in r²SCAN. Beside an H, those must also match the metals that hold the electrons in our DFT code. If that leaves no O or no metal, the most changed one is added, which is that within 4 Å whose 1s level the defect moves most, up or down. In, Ga and Zn count as bonded to O within 2.65, 2.35 and 2.5 Å, and to H within 2.45, 2.2 and 2.25, and H to O within 1.3.", "film's_making": "The film is modelled by 8 cubic, periodic and stoichiometric cells of 168 atoms, with no surface and no hydrogen of their own. A learned potential cooled each from a melt, at 10 K/ps from 1,900 to 700 K, at no pressure. r²SCAN relaxed the cells to zero pressure, though a cube keeps a shear stress of about 1 GPa, and aged them: it put a vacancy (neutral, and +2) or a proton at each O, or a hydride beside each metal atom, relaxed, undid that and relaxed again, and kept any form that was over 0.04 eV lower with no O–O or metal–metal bond. A wider search can still find lower ones. A sputtered or ALD film isn't made so, and its structure may differ.", "known_errors": "An initial-state shift can have the wrong sign beside a defect: in our first 450 or so defects, r²SCAN's hole added 0.4 to 1.0 eV at a hydroxyl, and took 0.3 to 1.0 eV from a metal with trapped electrons, 0.2 ± 0.1 from a hydride's metal and 0.1 ± 0.2 from an O beside a vacancy. Beside a charged defect that was alone, with no free carriers, the shifts would be roughly 0.2 eV higher for each positive charge and lower for each negative one, which can be 100% of them, and that isn't added. The few drawn atoms leave the zero of the shifts with a hole unsure by about 0.04 eV, or 8% of a shift of 0.5 eV. In five defects' cells, a cutoff of 600 eV or four k-points moved r²SCAN's shifts by at most 0.01 eV, or 2% of their mean size. Between gases, such shifts were within about 5% of those of PySCF with all electrons, though each metal had only two or three gases. No larger cell was tried, and no second code has repeated a film.", "lab_check": "Against hydroxyls' measured O 1s shifts in eight crystalline hydroxides and oxyhydroxides, r²SCAN's were 14% (0.16 eV) off on average, mostly too small, which passes our bar of 25%. LAK's and HSE06's were 12% off. In amorphous InGaZnO₄, ZnGa₂O₄ and ZnAl₂O₄, seven separations of O 1s from a metal's line, less the same in that metal's own oxide, were 92% (0.23 eV) off in r²SCAN, which misses that bar, though the sources themselves scatter by 0.1 to 0.3 eV. The shifts of metal–metal bonds in GaSe and InSe had the right sign and were 33% too small, but are too few for a test. No shift at a vacancy or a hydride was checked.", "series": "XPS shifts: single H atoms in oxygen vacancies in amorphous In–Ga–Zn oxide (In:Ga:Zn = 3:1:1)", "cell": {"name": "cell 5, site 126", "atoms_with_no_defect": "In42 Ga14 Zn14 O98", "side_Å": 13.07, "film's_density_g/cm³": 6.27}, "charge": "+1", "hydrogen_is": "H on metal", "metals_about_the_vacant_site_in_the_perfect_film": "In3", "atoms_within_4_Å_of_the_defect_or_described_below,_by_their_numbers_in_this_cell,_xyz_in_Å": "the vacant site: -0.14 0.15 -0.19; H 167: 0.00 0.00 0.00; In 37: 0.74 1.22 1.36; In 36: -1.23 -1.27 -1.03; In 0: -1.16 1.92 -1.30; O 150: -2.54 0.18 -0.21; O 118: 0.98 1.33 -2.08; O 144: 0.24 2.88 -0.04; Zn 63: 1.62 -0.49 -2.23; O 120: 2.33 -1.52 -0.71; O 133: 1.01 -0.48 2.66; O 134: -1.38 1.21 2.25; O 131: -0.57 -2.93 0.07; O 129: -1.86 0.44 -2.64; O 128: 0.31 -1.97 -2.28; O 116: 2.65 1.54 0.42; Ga 51: -2.86 0.31 1.59; Ga 50: 1.17 -2.99 -0.65; Ga 55: 2.10 2.49 -1.07; In 26: 3.56 -0.45 0.48; In 30: -0.84 -0.78 3.53; O 138: -2.84 2.96 -0.41; O 76: -2.69 -1.12 2.68; O 73: -2.95 -2.05 -1.92; O 94: 0.87 2.72 2.80", "about_this_form": ["The film doesn't go back once this defect is undone, so its changes include a lasting rearrangement."], "atoms": [{"line": "O 1s of atom 150", "is": "the most changed O within 4 Å", "neighbours_(and_how_many_O_each_metal_has)": "Ga at 1.84 Å (4 O), In at 2.12 Å (5 O), In at 2.13 Å (6 O), In at 2.47 Å (6 O)", "from_the_defect_Å": 2.4, "in_the_perfect_film": "Ga at 1.80 Å (4 O), In at 2.08 Å (6 O), In at 2.09 Å (6 O)", "moved_from_there_Å": 0.71, "initial-state_shift_in_r²SCAN_eV": 0.45, "of_which_the_change_from_the_perfect_film_eV": 0.63, "shift_with_the_hole_eV": {"r²SCAN": 0.46, "LAK": 0.46, "HSE06": 0.48}}, {"line": "In 3d of atom 37", "is": "the nearest metal to an H on metal", "neighbours": "O at 2.08, 2.15, 2.16, 2.23 and 2.30 Å; H at 1.97 Å; nearest metal Ga at 3.06 Å", "from_the_defect_Å": 1.97, "in_the_perfect_film": "O at 2.08, 2.09, 2.18, 2.19, 2.31 and 2.32 Å; nearest metal Ga at 3.12 Å", "moved_from_there_Å": 0.07, "initial-state_shift_in_r²SCAN_eV": 0.09, "of_which_the_change_from_the_perfect_film_eV": 0.19, "shift_with_the_hole_eV": {"r²SCAN": -0.04, "LAK": -0.04, "HSE06": -0.05}}], "other_atoms_within_4_Å": {"columns": "the atom (and its neighbours), its distance from the defect in Å, its initial-state shift in r²SCAN, and the change in that from the perfect film, in eV", "rows": ["In 36 (5 O and 1 H, was 6 O) 1.98 0.12 0.41", "In 0 (6 O) 2.32 0.17 0.39", "O 118 (InGaZn2) 2.49 0.04 -0.09", "O 144 (In3Ga) 2.76 -0.23 0.13", "Zn 63 (4 O) 2.78 -0.45 0.04", "O 120 (InGaZn) 2.87 0.01 0.09", "O 133 (In2Ga) 2.88 0.13 -0.06", "O 134 (In3Ga) 2.90 0.48 0.12", "O 131 (In2Ga) 2.99 0.03 0.30", "O 129 (In3Ga) 3.00 0.22 -0.04", "O 128 (InGaZn2) 3.01 0.17 0.11", "O 116 (In2Ga2) 3.09 0.19 -0.15", "Ga 51 (4 O) 3.25 0.10 0.19", "Ga 50 (5 O) 3.28 -0.17 0.00", "Ga 55 (5 O) 3.36 0.03 -0.06", "In 26 (5 O) 3.62 -0.02 -0.09", "In 30 (5 O) 3.71 -0.05 -0.09", "O 138 (In2Ga2) 3.90 0.14 -0.12", "O 76 (InGaZn) 3.96 0.01 0.02", "O 73 (In3Zn) 3.97 0.05 -0.20", "O 94 (In2Ga) 4.00 -0.31 -0.02"]}, "initial-state_shifts_in_r²SCAN_of_the_cell's_97_O": {"mean_change_from_the_perfect_film_of_the_14_within_4_Å_eV": 0.05, "greatest_eV": {"here": 0.82, "at_the_same_sites_in_the_perfect_film": 0.72}, "number_over_+0.8_eV": {"here": 1, "at_the_same_sites_in_the_perfect_film": 0}}, "rough_addition_to_the_shifts_beside_the_defect_if_it_were_alone,_with_no_background_or_free_carriers,_as_a_point_charge_in_the_film's_calculated_static_permittivity_eV": 0.18, "mean_seconds_for_one_hole_on_16_vCPUs,_with_the_last_two_starting_from_r²SCAN's_orbitals": {"the start in PBEsol": 236, "r²SCAN": 380, "LAK": 464, "HSE06": 2387}, "run_times": ["r²SCAN ground state, with core levels and field gradients, in VASP, 2 runs (168 atoms): 600 to 1,169 s each on 16 vCPUs (AMD EPYC, Intel Xeon).", "single points with a core hole in r²SCAN, then LAK, then HSE06, in VASP, 2 runs (168 atoms): 2,675 to 4,264 s each on 16 vCPUs (AMD EPYC, Intel Xeon).", "LAK ground state, with core levels and field gradients, in VASP (168 atoms): 873 s on 16 vCPUs (AMD EPYC).", "HSE06 ground state, with core levels and field gradients, in VASP (168 atoms): 2,889 s on 16 vCPUs (AMD EPYC)."]}